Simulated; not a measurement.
{"formula": "K2Cu3PdF12", "space_group": "C2", "property": "Bader charges", "method": {"name": "r²SCAN+U (U = 3 eV on Cu), with Bader's analysis of the density", "program": "our DFT code", "known_error": "In our tests on over 100 crystals, our DFT code's and VASP's mean charges of an element differed by 0.01 e in the median, and by about 0.3 e at most, in perchlorates, where our DFT code's match a calculation with all the electrons."}, "notes": ["Sites are numbered by element in the order of the structure's list, and are given only where an element's atoms differ by 0.05 e or more.", "A Bader charge is not an oxidation state: in a salt it's usually smaller, and in an alloy it also counts how the atoms share the space.", "Our own script averages the atoms' charges, and gives any maximum of the density on a bond between two like atoms of a non-metal or metalloid to those atoms.", "The remaining notes are on the crystal's structure and ground state.", "In our tests on five chlorides and bromides, the gap in r²SCAN with a U was up to 1.5 eV too narrow. We have tested no fluoride, whose gap may be several eV too narrow.", "r²SCAN+U can choose the wrong magnetic order, or give one to a crystal that really has none.", "Where Cu is beyond divalent, the gap and the moments can be false: r²SCAN with a U gave both to LaCuO₃, whose films are paramagnetic metals (Wang et al., arXiv:2504.07369, 2025)."], "values": {"mean_charges_e": {"K": 0.94, "Cu": 1.46, "Pd": 1.87, "F": -0.68}, "charges_of_unlike_sites_e": {"F1": -0.62, "F2": -0.62, "F3": -0.62, "F4": -0.73, "F5": -0.73, "F6": -0.73}, "mean_basin_volumes_Å3": {"K": 23.2, "Cu": 9.0, "Pd": 10.5, "F": 15.0}}, "structure": {"cell": {"a": 12.058, "b": 6.96, "c": 7.71, "beta": 121.23}, "sites": [["K", "4c", 0.0925, 0, 0.304], ["Cu", "2a", 0, 0.541, 0], ["Cu", "4c", 0.248, 0.2984, 0.001], ["Pd", "2b", 0, 0.5606, 0.5], ["F", "4c", 0.0804, 0.5655, 0.3407], ["F", "4c", 0.1162, 0.7626, 0.6605], ["F", "4c", 0.1197, 0.3633, 0.6657], ["F", "4c", 0.1213, 0.7441, 0.0606], ["F", "4c", 0.1243, 0.3422, 0.079], ["F", "4c", 0.1768, 0.0479, 0.9297]], "relaxed_in": "r²SCAN+U (U = 3 eV on Cu)", "starting_structure": "a calculated one from the Alexandria database"}, "ground_state": {"method": "r²SCAN+U", "program": "our DFT code", "energy_above_hull_meV_per_atom": 38, "magnetic_order": "antiferromagnetic"}, "notes_on_the_results": {"notes": ["The basins leave out 5% of the cell, where the density is under 0.001 electrons per bohr³.", "The remaining notes are on the crystal's structure and ground state.", "The crystal's relaxation began in space group R-3m with 18 atoms in the primitive cell, and didn't keep that symmetry."]}, "run_times": {"this_property": ["Our DFT code, r²SCAN+U single point with Bader charges (36 atoms, 100 k-points, spin-polarised): 2.8 min on 16 vCPUs (Intel Xeon)."]}}